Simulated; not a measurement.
{"film": "amorphous In–Ga oxide (In:Ga = 1:1)", "defect": "an added H₂ molecule", "series": "H₂ molecules in amorphous In–Ga oxide (In:Ga = 1:1), from site to site", "method": "Plane-wave PAW DFT in our DFT code, at the one k-point (¼, ¼, ¼) and at the film's own fixed lattice. r²SCAN found the structures, with the middle of a smooth cutoff at 330 eV in the searches and then at 540 eV. HSE06, DD-PBE0 and HISS are single points at those structures, at 510 eV. DD-PBE0 has 1/ε∞ = 0.275 of exact exchange, by the film's calculated ε∞, and HISS is a double range-separated hybrid. An even number of electrons was relaxed without spin, and then tested for a lower magnetic state in r²SCAN, but in the hybrids only at saddles with a narrow gap. \"HSE06, relaxed\" is no single point, but has each structure converged again in HSE06. At each charge DFT relaxed starting structures about the site, and for a full shell that stayed there a learned potential proposed more. The lowest form at the site was taken, which needn't be the lowest in the cell. Where hops were searched, it then settled, step by step, into any lower minimum that it reaches with its electrons kept, either over less than 0.2 eV or, if that minimum is no hop away, by a way no higher than its lowest hop. Values are for the settled form unless they say otherwise. Only intact H₂ was searched, and a split pair may lie lower. Its turning is treated as a harmonic vibration, which is crude in a wide void. A formation energy has the Fermi level at the conduction edge, counts O from ½O₂ and H from ½H₂ at rest, and has Kumagai and Oba's correction for a charge's images. A level (q/q′) is the Fermi level at which those charges tie. Levels are counted from the same method's conduction edge in the perfect cell, with its atoms at rest, so a negative one is in the gap and a positive one in the band. That edge is at Γ, from a 2×2×2 mesh. Electrons that spread over more than a quarter of the atoms are the band's, and give no value. Atoms' shares and charges, lengths and harmonic wavenumbers are r²SCAN's. A free energy adds the ideal gas and three modes for each atom that comes or goes, and no other change in the film's vibrations or edges. To see whether the glass itself had relaxed, each full shell's form was undone, with any missing O put back in the best of up to 25 holes. A form one hop away wasn't, and may include such a gain. It's the end of one of the lowest few hops, and others may end lower. In, Ga and Zn count as bonded to O within 2.65, 2.35 and 2.5 Å, and to H within 2.45, 2.2 and 2.25. A bond to O is broken or made if it passes that by 0.15 Å on both sides. Coordinates are in Å from the O, the vacant site, the H or the middle of two H.", "film's_making": "The film is modelled by 8 cubic, periodic and stoichiometric cells of 180 atoms, with no surface and no hydrogen of their own. A learned potential cooled each from a melt, at 10 K/ps from 1,900 to 700 K, at no pressure. r²SCAN relaxed the cells to zero pressure, though a cube keeps a shear stress of about 1 GPa, and aged them: it put a vacancy (neutral, and +2) or a proton at each O, or a hydride beside each metal atom, relaxed, undid that and relaxed again, and kept any form that was over 0.04 eV lower with no O–O or metal–metal bond. A wider search can still find lower ones. A sputtered or ALD film isn't made so, and its structure may differ.", "known_errors": "At 34 sites r²SCAN's search was repeated with twice the effort and another seed. Of their 60 forms, 49 kept their energy within 0.05 eV. Seven came out lower, by up to 0.4 eV (about 30% of r²SCAN's gap), and four higher, by up to 0.75. Forms in five compositions were relaxed again in cells eight times as large, in r²SCAN at the lower cutoff and with no new search. Some bare vacancies then gave their electrons to the band, and fell by 0.4 to 1.5 eV (30% of r²SCAN's gap or more), so the small cell can hold forms that a film wouldn't. They were all three neutral ones whose filled level lay within 0.3 eV of the conduction edge, three of 13 from there to 0.7, and seven of nine at +1 within 0.6, but none of 13 deeper forms. With electrons kept at the defect, 39 levels moved by 0.05 eV (root mean square; 4% of that gap), and 81 formation energies by 0.06, but 20 others, in which more than five atoms move over 0.5 Å, by 0.18 (15%). At the same structures, 16 r²SCAN levels differed in VASP by 0.04 eV, and 40 formation energies by 0.07 (root mean squares; 3 and 5% of the gap). From each method's conduction edge, 29 levels lay on average 0.57 eV higher in r²SCAN than in the RPA with G₀W₀'s edge, and 0.40 higher in HSE06 (19 and 14% of G₀W₀'s gap). DD-PBE0's and HISS's differed from the RPA's by 2 and 5% of it (root mean squares), though their gaps are 17% wider.", "lab_check": "We found no measured energy of H₂ in such a film, so that is unchecked. In crystalline ZnO, r²SCAN's harmonic H–H stretch was 1.4% under the one that measured lines imply.", "cell": {"atoms": "In36 Ga36 O108", "side_Å": 13.21, "film's_density_g/cm³": 6.02}, "site": "cell 5, site 128, an O that was chosen beside its cell's widest void", "cell's_gap_eV": {"r²SCAN": 1.53, "HSE06": 2.55, "DD-PBE0": 3.49, "HISS": 3.51, "HSE06, relaxed": 2.64}, "charges": [{"charge": "0", "starting_structures": "33, of which 5 went to another place or bonding", "hydrogen_is": "H₂", "hydrogen": [{"nearest_O_Å": 2.171, "other_H_Å": 0.751, "Bader_charge_e": -0.02}, {"nearest_O_Å": 2.023, "other_H_Å": 0.751, "Bader_charge_e": -0.01}], "from_the_chosen_site_Å": 2.06, "film's_change": {"furthest_move": "O by 0.98 Å", "move_over_0.5_Å": "4 O", "bonds_broken": "1 In–O", "bonds_made": "2 Ga–O"}, "atoms_within_3.5_Å_xyz": "H -0.30 0.20 0.11; H 0.30 -0.20 -0.11; O 2.22 -0.65 -0.56; O -0.99 2.26 0.15; In -0.66 -1.55 1.83; O -2.25 -0.94 0.66; O 0.80 1.57 -2.23; In -2.22 -1.16 -1.42; O 1.43 1.63 1.93; O 0.26 -2.96 0.47; Ga 2.39 0.70 -1.81; O 1.32 -1.03 2.62; O -0.47 -2.40 -1.95; In 2.82 0.09 1.37; In 1.54 -2.49 -1.36; Ga -0.18 2.98 -1.35; Ga 0.24 2.93 1.47; Ga -2.79 1.87 0.08; O -1.17 -0.02 3.23", "H's_wavenumbers_cm⁻¹": [4216, 703, 632, 591, 450, 251], "formation_energy_eV": {"r²SCAN": 0.45, "HSE06": 0.58, "DD-PBE0": 0.57, "HISS": 0.59, "HSE06, relaxed": 0.58}, "to_add_for_a_free_energy_eV": {"for its H, against 0.05 bar of H₂": {"100 °C": 0.63}}}], "notes": ["At charge 0, the film doesn't go back once the defect is undone, but in r²SCAN stays 0.07 eV over where it began."], "note_on_the_runs": "A run of rough relaxations has up to four, with the time of all and the steps of the longest.", "run_times": ["rough r²SCAN relaxations of a search, in our DFT code, 11 runs (180 to 182 atoms): 52 to 986 s each on 8 vCPUs (AMD EPYC, Intel Xeon).", "relaxations with a learned potential, and not DFT (182 atoms): 9 s on one shared H100.", "r²SCAN relaxation and single point, in our DFT code, 3 runs (180 to 182 atoms): 272 to 327 s each on 8 vCPUs (AMD EPYC).", "single points in HSE06, DD-PBE0, HISS, with the search for lower states, in our DFT code, 2 runs (180 to 182 atoms): 40 to 41 s each on one H200.", "HSE06 relaxation and single point, in our DFT code, 2 runs (180 to 182 atoms): 27 to 33 s each on one H200.", "r²SCAN force constants by finite differences, in our DFT code (182 atoms): 363 s on 8 vCPUs (AMD EPYC).", "the molecule H₂ in each method, in our DFT code (2 atoms): 149 s on 8 vCPUs (AMD EPYC).", "single points in r²SCAN, HSE06, DD-PBE0, HISS, with the search for lower states, in our DFT code (180 atoms): 144 s on one H200.", "single points in HSE06, with the search for lower states, in our DFT code (180 atoms): 40 s on one H200."]}